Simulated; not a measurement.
{"formula": "Pd3CuGe2", "space_group": "Ibam", "property": "electric field gradients and quadrupole couplings", "method": {"name": "r²SCAN", "program": "our DFT code", "known_error": "In our tests on 74 crystals, 83 quadrupole couplings of various elements lay typically 10% from the measured ones, and within 25% four times in five, though small ones can be far off."}, "notes": ["The gradients are for atoms at rest. Vzz is the tensor's principal value of largest size. A coupling is the size of eQVzz/h, for the isotope's tabulated quadrupole moment Q (Stone, IAEA, INDC(NDS)-0833, 2021). A site's number counts its element's sites in the structure's order."], "caution": "Some of these results are doubtful; see the notes after them.", "structure": {"cell": {"a": 5.162, "b": 12.833, "c": 5.406}, "sites": [["Pd", "4a", 0, 0, 0.25], ["Pd", "8j", 0.2372, 0.3221, 0], ["Cu", "4b", 0.5, 0, 0.25], ["Ge", "8j", 0.2486, 0.1328, 0]], "relaxed_in": "r²SCAN", "starting_structure": "a calculated one from the Alexandria database"}, "values": {"sites": {"Pd1": {"Vzz_1e21_V_per_m2": 3.55, "asymmetry": 0.58, "isotope": "105Pd", "quadrupole_coupling_size_MHz": 56.7, "highest_NQR_line_MHz": 16.1}, "Pd2": {"Vzz_1e21_V_per_m2": -2.57, "asymmetry": 0.46, "isotope": "105Pd", "quadrupole_coupling_size_MHz": 41.0, "highest_NQR_line_MHz": 11.8}, "Cu": {"Vzz_1e21_V_per_m2": -3.22, "asymmetry": 0.05, "Vzz_axis": "along a (towards a neighbouring Pd)", "isotope": "63Cu", "quadrupole_coupling_size_MHz": 17.1, "highest_NQR_line_MHz": 8.57}, "Ge": {"Vzz_1e21_V_per_m2": -5.61, "asymmetry": 0.76, "isotope": "73Ge", "quadrupole_coupling_size_MHz": 26.6, "highest_NQR_line_MHz": 4.21}}}, "ground_state": {"method": "r²SCAN", "program": "our DFT code", "energy_above_hull_meV_per_atom": 83, "magnetic_order": "none"}, "notes_on_the_results": {"notes": ["By Löwdin's projections, Cu's d orbitals hold 9.72 electrons, and dxy + dx²−y² − (dxz + dyz)/2 − dz² is −0.01, with z along the axis of Vzz. These counts move charge from anions to cations, so they compare only between sites with like neighbours, and to about 0.03 electron. A positive imbalance makes Vzz more positive, but uneven p orbitals, which aren't counted, often outweigh it.", "The gradient at Pd1 and Pd2 is what is left of large parts that cancel. In our repeats of gradients over 0.3 × 10²¹ V/m² that passed our other checks, our DFT code's and VASP's sizes differed by over a quarter at 3 of 36 sites of Pd and 12 of 55 of Pt.", "At Pd1, Pd2 and Ge, a coarser mesh of k-points may change the gradient by up to a quarter, or by 0.04 × 10²¹ V/m² where it is small."]}, "run_times": {"this_property": ["Our DFT code, r²SCAN single point with electric field gradients (12 atoms, 1,125 k-points): 38 s on 16 vCPUs (Intel Xeon).", "Our DFT code, r²SCAN single point with electric field gradients (12 atoms, 480 k-points): 55 s on 4 vCPUs (Intel Xeon).", "Our DFT code, r²SCAN single point (12 atoms, 480 k-points): 80 s on 4 vCPUs (Intel Xeon).", "Together these used 19 vCPU-minutes."]}}